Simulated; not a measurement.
{"formula": "Sr4MgFe3O12", "space_group": "Im-3m", "property": "surface energy and work function", "of": {"face": "(1 1 0)", "terminations": ["half a plane of O, with half a plane of O at 0.09 Å and Sr2Fe2O2 at 1.35 Å beneath it as cut", "half a plane of O, with half a plane of O at 0.09 Å and Sr2MgFeO2 at 1.44 Å beneath it as cut"]}, "method": {"name": "r²SCAN on a slab", "program": "dft", "known_error": "In our r²SCAN tests on four faces of Fe and Ni, work functions were 0.25 to 1.0 eV too low, and Fe's mean surface energy matched measurement; other magnets' are untested."}, "notes": ["The slab was started in the crystal's magnetic order, and no other was tried at the face.", "The surface stress is rough: in our test on one face of a metal, it went from 0.8 to 1.9 N/m with the mesh and the thickness.", "The moments are sizes, for each element's outermost atoms, however deep those lie. Each is within a sphere whose radius is about 0.4 of its atom's shortest bond, so a change in that bond at the face changes the value by that alone.", "The cut isn't flat, but goes round some atoms.", "The slab's two sides differ, so its energy and stress are their means, and any pair of numbers is in the order of the terminations.", "The slab's atoms weren't shaken in DFT, so any distortion that orders the orbitals at the face may have been missed. In our tests with a U on six faces whose ions have a choice of orbitals, shaking lowered two surface energies, by 12 and 23%.", "The slab is bare and stoichiometric. A learned potential (PET-OMat) chose its cut and starting positions, from which r²SCAN relaxed it, with its middle held. A reconstruction may have been missed, and no other thickness was tried.", "The remaining notes are on the crystal's structure and ground state.", "Without a U, r²SCAN can turn an insulating oxide or halide with moments into a metal.", "r²SCAN can give a metal moments that are too large, or that the real one lacks, and can choose the wrong order."], "caution": "Some of these results are doubtful; see the notes after them.", "structure": {"cell": {"a": 7.665}, "sites": [["Sr", "8c", 0.25, 0.25, 0.25], ["Mg", "2a", 0, 0, 0], ["Fe", "6b", 0, 0.5, 0.5], ["O", "12d", 0.25, 0, 0.5], ["O", "12e", 0.2659, 0, 0]], "relaxed_in": "r²SCAN", "starting_structure": "a calculated one from the Alexandria database", "slab": {"atoms": 40, "thickness_A": 10.8, "surface_cell": {"a": 6.64, "b": 6.64, "gamma": 109.5}}}, "values": {"mean_surface_energy_J_per_m2": 1.22, "work_function_eV": [5.76, 5.71], "mean_tensile_surface_stress_averaged_over_directions_N_per_m": -0.2, "outer_atoms_move_out_from_slab_middle_A": [{"O": -0.25}, {"O": -0.36}], "moment_within_spheres_of_topmost_atoms_μB": [{"Fe": 2.58}, {"Fe": 2.4}], "their_moment_within_spheres_in_the_crystal_μB": [{"Fe": 2.64}, {"Fe": 2.64}]}, "ground_state": {"method": "r²SCAN", "program": "dft", "energy_above_hull_meV_per_atom": 0, "magnetic_order": "ferromagnetic"}, "notes_on_the_results": {"notes": ["The cut breaks 28.9 Sr–O (2.71 Å), 7.2 Fe–O (1.79 to 1.92 Å) and 2.4 Mg–O (2.04 Å) bonds per nm², for the two new faces together.", "In r²SCAN+U (U = 2.5 eV on Fe) the crystal is a metal. Here it's relaxed and cut without the U, which our slabs keep only for closed shells, or for magnets with a clear gap. The slab's d or f electrons may still have settled in other orbitals than the crystal's, which isn't checked directly.", "Another cut of this face gives 1.28 J/m², as the mean of its two sides."]}, "run_times": {"this_property": ["The learned potential PET-OMat, first guess at the structure, which DFT may not use (20 atoms): 12 s on 4 vCPUs (AMD EPYC).", "The learned potential PET-OMat, screening and relaxations of candidate slabs, 4 runs: from 1.8 min (at most 96 atoms, 1 face) to 5.0 min (at most 164 atoms, 5 faces) on 16 vCPUs, summing to 11 min.", "r²SCAN relaxation in a fixed cell, 5 runs (spin-polarised, cell with vacuum): from 89 s (40 atoms, 36 k-points, 7 steps) to 43 min (80 atoms, 24 k-points, 12 steps) on 16 vCPUs, summing to 68 min.", "r²SCAN single point, 8 runs (spin-polarised): from 46 s (20 atoms, 972 k-points) to 12 min (80 atoms, 45 k-points, cell with vacuum) on 16 vCPUs (AMD EPYC), summing to 32 min.", "Together these used 30 vCPU-hours.", "These runs were for 5 cuts of its faces together."]}}